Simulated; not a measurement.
{"title": "A matched pair for the selective deposition of Ru: Ru(EtCp)₂, with acetone as the inhibitor, on TiN(100) and on SiOCH", "precursor": "Ru(EtCp)₂ [bis(ethylcyclopentadienyl)ruthenium]", "inhibitor": "acetone", "series": ["Selective deposition: Ru(EtCp)₂ [bis(ethylcyclopentadienyl)ruthenium], after each inhibitor, on two surfaces. The first is bare TiN(100), and the second is methylated amorphous SiO₂ (a model of SiOCH), with 2.8 Si–CH₃ and 1.4 OH per nm²"], "method": "Plane-wave PAW DFT, on periodic slabs. Learned potentials quenched any glass and proposed the poses and paths, and r²SCAN+rVV10 refined the lowest, so it gives the structures, bond lengths and charges. The other functionals' energies are single points on those structures, with hybrids only where the slab has a gap. A lower pose or path may exist, and only a few sorts of first reaction were searched. On a layer those were up to three sorts at what is left of the surface, and one attack on the inhibitor.", "known_errors": "Such calculations failed our test of whether they predict a measured selectivity. A kinetic rule, which we fixed beforehand, turned their energies into a call of growth on one surface, on the other, or with no selectivity. It was right for 22 of 50 published cases (44%), where always saying “no selectivity” is right for 25. Of the 25 selective cases it got 6 and had 3 backwards, and it called 9 of the other 25 selective. Where all the functionals agreed it was right for 19 of 38. On 24 further cases it got 11, as does that same guess. This tests the slabs, the energies and that rule together, and says nothing of any one energy's accuracy. The simpler comparisons of rates that are given here weren't tested themselves, and neither they nor the methods' agreement should be read as a forecast of whether or where a film grows. Each surface is one small, ideal patch, which is taken to stay as it is. A rate is that of the most reactive site that was found, however scarce, so a face with few such sites can seem as reactive as one with many. Steps, grain boundaries, dirt, later reactions, the precursor's decomposition in the gas and the growth of nuclei are left out, so a ratio of first steps' rates isn't a film's selectivity. This method's transition states missed our check against measurements: r²SCAN+rVV10 put 18 of 19, mostly of small molecules on silicon and metals, lower against the gas than experiments do, and was off by 0.38 eV on average (76% of their mean size, or 3.7 decades in a rate at 250 °C), and rev-vdW-DF2 by 0.30 eV (59%). A second check judged r²SCAN+rVV10's mean errors by pass marks that we fixed beforehand. Its measurements are mostly of small molecules, and its desorptions mostly of weakly bound ones, near 200 K. The 55 free-energy barriers to desorption from metals were 22% off, mostly too high, which passes, but is no better than guessing one value for all (rev-vdW-DF2 was 30% off, mostly too low, and misses). Without Au and Ag r²SCAN+rVV10's error is 32%, which would miss. The 31 on bare oxides and graphite were 18% off, which passes (rev-vdW-DF2 was 29% off, and misses). The 20 prefactors of desorption were 1.5 decades off, mostly too high, which only just passes, but is no better than guessing one value for all. The 16 free-energy barriers to a first reaction on metals were 26% off, mostly too low, which misses (rev-vdW-DF2 was 26% off, mostly too low, and misses). The 14 free-energy barriers to a layer's decomposition on metals were 51% off, mostly too high, which misses, and is no better than guessing one value for all (rev-vdW-DF2 was 50% off, and misses). The worst was four times too high, in a perfect layer that left its fragments no free site, and 3 more layers gave no value. The 10 chances that a precursor reacts at a collision were 4.2 decades off, too high in 8, which misses, and is no better than guessing one value for all (rev-vdW-DF2 was 4.0 decades off, too high in 8, and misses). About half of those references are our estimates from the dose that saturates a face, whereas the calculation is for its best site. The 12 chances that H₂ or CH₄ reacts at a collision with a metal were 1.6 decades off, too high in 12, which passes (rev-vdW-DF2 was 1.0 decades off, too high in 10, and passes). The 43 full layers' densities were 27% off, which misses. On metals the outcome was right for 42 of 43 molecules that react on heating, and 18 of 27 that leave whole, which misses. Another 5 of its slowest cases hadn't ended. No rate was checked for a precursor of Mo, Ru or Hf, on a native oxide, or for any precursor on a layer. The SiOCH slab may not be in its lowest form. ", "definitions": "Energies are electronic ones, in eV, with no zero-point term. A binding energy, a top and a reaction energy count from the surface and the molecule apart, and are negative where they lie lower. A reaction's top is its highest saddle, or what stands in for one, and its products may lie higher still. Its barrier is that top above the whole molecule's bound state, as it's given. No barrier was searched between that state and the gas or a path's start, so the desorption barrier is taken as the binding's size. A reaction's values are those of the site where its path was followed, and its product may lie lower at another. A table of the fastest reaction's rates takes each method's own fastest at each temperature. But on a layer each reaction's way in from the gas was followed too, and gives the top where it's the harder step. A star marks what is bound to the surface, and ·H a molecule or ligand that has taken up a hydrogen.", "rates": {"about": "Rates are by transition-state theory, from each named method's energies on r²SCAN+rVV10's structures, with a value for each temperature. The spread is the range of the methods' logarithms. rev-vdW-DF2 and optB88-vdW are close kin, so their agreement shows little. Gases are ideal, with their translation, rigid rotation, symmetry number and spin. Calculated vibrations are r²SCAN+rVV10's harmonic ones, of the whole molecule and of the surface's light atoms that it engages. A small imaginary one counts as real, and any under 50 cm⁻¹ is raised to that. Estimated vibrations come from a rule of ours, which turns a gas's rigid motions into soft vibrations and is fitted to calculated ones, so their prefactors are only typical ones. On 919 calculated states, most of them outside that fit, it misses the free energy's thermal part by 12% on average (about 13-fold in a rate at 280 °C), and by far more with bulky ligands, so it's shifted to match a like calculated state where there is one. For a bulky precursor that is bonded or reacting on an insulator's layer, that shift instead comes from fits of ours to how tightly its structure is held, made on about 4,000 calculated states. With each face left out in turn, they miss those states' thermal part by 5% on average (about threefold in a rate at 250 °C). They're less sure in the most crowded states, and at a top that is no saddle. On a conductor's layer the same fits are used, and are less sure, since they were made on insulators. They're corrected there by half of their mean miss on the clean face, for that precursor or else for others. Every site is taken to cover 0.2 nm², to match the calculated one, to ignore its neighbours and to trap each molecule that strikes it while it's empty. Desorption follows from that by detailed balance. “At once” marks a constant over kT/h, about 10¹³ s⁻¹, where this theory fails and no spread is given. A reaction's rate is how fast an unreacted site is converted for good, if that were its only reaction. A product can fall back until its by-product leaves, or until a further step uses it up, which is assumed to take a second. Only the time that a site spends unreacted is counted, so a rate can exceed that step's. An H atom that splits off an arriving molecule on a metal is assumed not to return. The rate includes the wait for a molecule, so it can't exceed the collisions, and methods that all reach that limit may still differ on the barrier. Tunnelling, other conformers and a weakly bound molecule's free gliding are left out, so the spread isn't the whole error. These are single steps on an ideal face, and not rates of growth.", "celsius": [150, 250, 350], "pressures_Pa": {"precursor": 10, "inhibitor": 100}}, "surfaces": {"TiN(100)": {"is": "bare TiN(100)", "work_function_eV": {"r²SCAN+rVV10": 2.79}}, "SiOCH": {"is": "methylated amorphous SiO₂ (a model of SiOCH), with 2.8 Si–CH₃ and 1.4 OH per nm²", "note": "This is one patch of 1.5 nm² of one glass, whose sites differ from each other and from other patches'. It has strained small rings, and hollows about 5 Å deep. Its methyls are all on top, where a real low-k film also has them inside, and often pores.", "slab's_band_edges_from_the_vacuum_eV": {"r²SCAN+rVV10": {"highest_filled": -7.73, "lowest_empty": -1.43}, "HSE06-D3(BJ)": {"highest_filled": -8.57, "lowest_empty": -1.24}}}}, "precursor_on_the_clean_surfaces": {"TiN(100)": {"cell": "1.16 nm², 104 atoms before the gas, 3×3 k-points and 510 eV", "doubts": ["Some of these results are doubtful; see the notes after them."], "whole_molecule": {"held_by": "no bond or hydrogen bond, going by distances", "shortest_distances_Å": {"its C to the face's Ti": 2.78}, "bader_charge_of_the_bound_molecule_e": -0.08, "binding_energy_eV": {"r²SCAN+rVV10": -1.09, "rev-vdW-DF2": -0.86, "optB88-vdW": -1.1, "spread": "0.24 eV (22%)"}, "vibrations": "calculated", "desorption": {"log10_prefactor_per_second_at_250_C": 17.9, "log10_rate_constant_per_second": {"r²SCAN+rVV10": [5.9, 8.2, 9.8], "rev-vdW-DF2": [8.6, 10.4, 11.6], "optB88-vdW": [5.8, 8.2, 9.7], "spread": [2.8, 2.2, 1.9]}}}, "fastest_reaction_by_r²SCAN+rVV10_at_250_C": {"equation": "Ru(EtCp)₂ → C₁₄H₁₇Ru* + H*, by C–H scission, on the face's metal atoms", "doubts": ["Some of these results are doubtful; see the notes after them."], "sort": "scission of one of its C–H bonds on the face's metal atoms", "lengths_at_its_top_Å": {"C–H, parting": 2.07}, "bader_charge_of_the_gas's_atoms_at_its_end_e": -1.14, "reaction_energy_eV": {"r²SCAN+rVV10": -0.68, "rev-vdW-DF2": -0.2, "optB88-vdW": -0.58, "spread": "0.48 eV (71%)"}, "vibrations": "calculated", "log10_prefactor_per_second_at_250_C": 13.2, "notes_on_the_results": {"doubts": ["By r²SCAN+rVV10 at 250 °C its H could return within a second, so its rate holds only if that H is carried off.", "On its path the molecule comes near its periodic image, so the values include that contact.", "Its reaction energy is that of a lower form of the product, to which no way was calculated."]}}, "other_reactions": [{"equation": "Ru(EtCp)₂ → C₁₄H₁₇Ru* + H*, by C–H scission, with the H going to the face's N", "doubts": ["Some of these results are doubtful; see the notes after them."], "r²SCAN+rVV10": {"reaction_energy_eV": -0.38}, "notes_on_the_results": {"doubts": ["At 250 °C its product mostly falls back.", "On its path the molecule comes near its periodic image, so the values include that contact."]}}, {"equation": "Ru(EtCp)₂ → Ru(EtCp)* + EtCp*", "r²SCAN+rVV10": {"reaction_energy_eV": -1.98}}], "notes_on_the_results": {"doubts": ["The program warned of the electronic state or energy of the bound molecule (density in vacuum)."]}}, "SiOCH": {"cell": "1.45 nm², 109 atoms before the gas, 1×1 k-points and 540 eV", "whole_molecule": {"held_by": "no bond or hydrogen bond, going by distances", "shortest_distances_Å": {"its C to the face's H": 2.1}, "bader_charge_of_the_bound_molecule_e": 0.03, "binding_energy_eV": {"r²SCAN+rVV10": -0.84, "rev-vdW-DF2": -0.77, "optB88-vdW": -1.1, "HSE06-D3(BJ)": -0.97, "ωB97M-V": -0.9, "spread": "0.33 eV (39%)"}, "vibrations": "calculated", "desorption": {"log10_prefactor_per_second_at_250_C": 17.3, "log10_rate_constant_per_second": {"r²SCAN+rVV10": [8.6, 10.3, 11.4], "rev-vdW-DF2": [9.3, 10.9, 11.9], "optB88-vdW": [5.5, 7.8, 9.3], "HSE06-D3(BJ)": [7.0, 9.0, 10.3], "ωB97M-V": [7.8, 9.6, 10.8], "spread": [3.8, 3.1, 2.6]}}}, "fastest_reaction_by_r²SCAN+rVV10_at_250_C": {"equation": "O–H* + Ru(EtCp)₂ → O–Ru(EtCp)* + EtCpH", "doubts": ["Some of these results are doubtful; see the notes after them."], "sort": "exchange of its EtCp with the face's O–H", "lengths_at_its_top_Å": {"O–H, parting": 1.24, "H–C, forming": 1.35, "Ru–O, forming": 2.17}, "reaction_energy_with_the_by_product_in_the_gas_eV": {"r²SCAN+rVV10": 1.98, "rev-vdW-DF2": 1.89, "optB88-vdW": 1.57, "HSE06-D3(BJ)": 1.96, "ωB97M-V": 2.02, "spread": "0.45 eV (23%)"}, "desorption_barrier_of_the_by_product_eV": {"r²SCAN+rVV10": 1.73, "rev-vdW-DF2": 1.62, "optB88-vdW": 1.71, "HSE06-D3(BJ)": 1.57, "ωB97M-V": 1.57, "spread": "0.16 eV (9%)"}, "vibrations": "calculated", "log10_prefactor_per_second_at_250_C": 12.2, "notes_on_the_results": {"doubts": ["A stretch of its way has no located saddle, and a higher one may lie there."]}}}}, "inhibitor_on_the_clean_surfaces": {"TiN(100)": {"cell": "1.16 nm², 104 atoms before the gas, 3×3 k-points and 540 eV", "whole_molecule": {"held_by": "1 bond between its O and the face's Ti and 1 bond between its C and the face's Ti", "shortest_distances_Å": {"its O to the face's Ti": 1.82, "its C to the face's Ti": 2.26}, "its_most_stretched_bond": "C–O, by 20%", "bader_charge_of_the_bound_molecule_e": -1.01, "binding_energy_eV": {"r²SCAN+rVV10": -1.33, "rev-vdW-DF2": -0.96, "optB88-vdW": -1.15, "spread": "0.37 eV (28%)"}, "vibrations": "calculated", "desorption": {"log10_prefactor_per_second_at_250_C": 18.9, "log10_rate_constant_per_second": {"r²SCAN+rVV10": [3.7, 6.6, 8.6], "rev-vdW-DF2": [8.0, 10.1, 11.5], "optB88-vdW": [5.8, 8.3, 10.0], "spread": [4.3, 3.5, 2.9]}}}, "fastest_reaction_by_r²SCAN+rVV10_at_250_C": {"equation": "acetone → C₃H₅O* + H*, by C–H scission, on the face's metal atoms", "doubts": ["Some of these results are doubtful; see the notes after them."], "sort": "scission of one of its C–H bonds on the face's metal atoms", "lengths_at_its_top_Å": {"C–H, parting": 1.62}, "bader_charge_of_the_gas's_atoms_at_its_end_e": -1.16, "reaction_energy_eV": {"r²SCAN+rVV10": -1.25, "rev-vdW-DF2": -0.84, "optB88-vdW": -1.05, "spread": "0.41 eV (33%)"}, "vibrations": "calculated", "log10_prefactor_per_second_at_250_C": 14.2, "notes_on_the_results": {"doubts": ["By r²SCAN+rVV10 at 250 °C its H could return within a second, so its rate holds only if that H is carried off."]}}, "other_reactions": [{"equation": "acetone → C₃H₆O*, with new covalent bonds", "r²SCAN+rVV10": {"reaction_energy_eV": -0.85}, "notes_on_the_results": {"doubts": ["At 250 °C its product mostly falls back."]}}, {"equation": "acetone → C₃H₅O* + H*, by C–H scission, with the H going to the face's N", "doubts": ["Some of these results are doubtful; see the notes after them."], "r²SCAN+rVV10": {"reaction_energy_eV": -0.81}, "notes_on_the_results": {"doubts": ["At 250 °C its product mostly falls back.", "Its reaction energy is that of a lower form of the product, to which no way was calculated."]}}]}, "SiOCH": {"cell": "1.45 nm², 109 atoms before the gas, 1×1 k-points and 540 eV", "whole_molecule": {"held_by": "1 hydrogen bond between its O and the face's H", "shortest_distances_Å": {"its O to the face's H": 1.7}, "bader_charge_of_the_bound_molecule_e": 0.03, "binding_energy_eV": {"r²SCAN+rVV10": -0.83, "rev-vdW-DF2": -0.79, "optB88-vdW": -0.98, "HSE06-D3(BJ)": -0.86, "ωB97M-V": -0.84, "spread": "0.19 eV (23%)"}, "vibrations": "calculated", "desorption": {"log10_prefactor_per_second_at_250_C": 16.8, "log10_rate_constant_per_second": {"r²SCAN+rVV10": [8.2, 9.9, 11.0], "rev-vdW-DF2": [8.7, 10.2, 11.3], "optB88-vdW": [6.5, 8.5, 9.8], "HSE06-D3(BJ)": [7.8, 9.5, 10.7], "ωB97M-V": [8.1, 9.8, 10.9], "spread": [2.2, 1.7, 1.5]}}}, "fastest_reaction_by_r²SCAN+rVV10_at_250_C": {"equation": "O–H* + acetone → O–(acetone·H)*", "doubts": ["Some of these results are doubtful; see the notes after them."], "sort": "addition of the face's O–H across its C=O bond", "lengths_at_its_top_Å": {"O–H, parting": 1.59, "H–O, forming": 1.03, "C–O, forming": 2.19}, "bader_charge_of_the_gas's_atoms_at_its_end_e": 0.05, "reaction_energy_eV": {"r²SCAN+rVV10": -0.48, "rev-vdW-DF2": -0.36, "optB88-vdW": -0.47, "HSE06-D3(BJ)": -0.49, "ωB97M-V": -0.5, "spread": "0.14 eV (29%)"}, "vibrations": "calculated", "log10_prefactor_per_second_at_250_C": 12.0, "notes_on_the_results": {"doubts": ["By r²SCAN+rVV10 at 250 °C its product mostly falls back, so its rate rests on the assumed further step, and would be higher if that is quicker."]}}, "other_reactions": [{"equation": "acetone → C₃H₆O(CH₃)*, with what it took from the face in brackets", "r²SCAN+rVV10": {"reaction_energy_eV": -1.54}}]}}, "inhibitor_layers": {"TiN(100)": {"form": "a layer of C₃H₅O from acetone, held by O–Ti and C–Ti bonds (acetone → C₃H₅O* + ½ H₂)", "molecules_in_the_cell": 6, "molecules_per_nm2": 3.4, "height_Å": 4.1, "bonds_to_the_face": {"C–Ti": {"for_each_molecule": 1.0, "mean_Å": 2.54}, "O–Ti": {"for_each_molecule": 1.0, "mean_Å": 1.97}}, "share_of_the_face_hidden_from_above": 0.78, "widest_opening_from_above_Å": 1.4, "widest_opening_with_one_missing_Å": 4.0, "energy_of_adding_the_first_eV": {"r²SCAN+rVV10": -1.38, "rev-vdW-DF2": -1.12, "optB88-vdW": -1.26, "spread": "0.26 eV (19%)"}}, "SiOCH": {"no_layer": "No layer was built, since by r²SCAN+rVV10 the whole molecule leaves within a second even at 100 °C, and no reaction that was found would leave a lasting product within an hour at 1 kPa and up to 400 °C."}}, "precursor_on_a_full_layer": {"TiN(100)": {"cell": "1.78 nm², with 214 atoms in the slab and its layer, 2×2 k-points and a cutoff of 540 eV", "not_searched": ["The clean face's reaction Ru(EtCp)₂ → Ru(EtCp)* + EtCp* wasn't searched here.", "The clean face's reaction Ru(EtCp)₂ → C₁₄H₁₇Ru* + H*, by C–H scission, with the H going to the face's N wasn't searched here.", "The products of scission of one of its C–H bonds on the face's metal atoms didn't keep their bonds as DFT relaxed them."], "whole_molecule": {"held_by": "no bond or hydrogen bond, going by distances", "shortest_distances_Å": {"its C to an inhibitor's H": 2.46}, "height_of_its_Ru_above_the_undisturbed_layer's_highest_heavy_atom_Å": 3.0, "bader_charge_of_the_bound_molecule_e": 0.01, "binding_energy_eV": {"r²SCAN+rVV10": -0.71, "rev-vdW-DF2": -0.61, "optB88-vdW": -0.88, "spread": "0.27 eV (38%)"}, "vibrations": "estimated", "desorption": {"log10_prefactor_per_second_at_250_C": 18.2, "log10_rate_constant_per_second": {"r²SCAN+rVV10": [11.2, 12.5, "at once"], "rev-vdW-DF2": [12.3, "at once", "at once"], "optB88-vdW": [9.0, 10.8, 12.0], "spread": [3.3, null, null]}}}}}, "precursor_on_a_layer_with_one_molecule_missing": {"TiN(100)": {"cell": "1.78 nm², with 205 atoms in the slab and its layer, 2×2 k-points and a cutoff of 540 eV", "whole_molecule": {"held_by": "no bond or hydrogen bond, going by distances", "shortest_distances_Å": {"its C to the face's Ti": 3.0}, "height_of_its_Ru_above_the_undisturbed_layer's_highest_heavy_atom_Å": 1.6, "bader_charge_of_the_bound_molecule_e": -0.01, "binding_energy_eV": {"r²SCAN+rVV10": -1.18, "rev-vdW-DF2": -0.99, "optB88-vdW": -1.32, "spread": "0.33 eV (28%)"}, "vibrations": "estimated", "desorption": {"log10_prefactor_per_second_at_250_C": 18.2, "log10_rate_constant_per_second": {"r²SCAN+rVV10": [5.5, 8.0, 9.6], "rev-vdW-DF2": [7.8, 9.8, 11.1], "optB88-vdW": [3.9, 6.6, 8.5], "spread": [3.9, 3.2, 2.6]}}}, "reactions": "The clean face's reaction Ru(EtCp)₂ → Ru(EtCp)* + EtCp* wasn't searched here. The clean face's reaction Ru(EtCp)₂ → C₁₄H₁₇Ru* + H*, by C–H scission, with the H going to the face's N wasn't searched here. The products of scission of one of its C–H bonds on the face's metal atoms didn't keep their bonds as DFT relaxed them. The products of an attack at the O that anchors the inhibitor, with a ligand going to the face's Ti didn't keep their bonds as DFT relaxed them."}}, "comparison": {"about": "These are calculated steps on ideal slabs, and no forecast of whether or where a film grows, even where the methods agree. A rule that we built on such steps called 22 of 50 published cases of selective deposition rightly (44%), where always saying “no selectivity” gets 25. What follows comes from the same states as the rates above. The precursor's uptake is how often an empty site gains it for at least a second. Where the bound molecule stays that long, every collision is assumed to count, less any that a calculated saddle before that state turns back. Otherwise it's the collisions times the chance of its likeliest reaction that leaves its central atom there. It has a range where a product can fall back or carry that atom off, or where the whole molecule, if it ignored its neighbours, would fill most sites but leaves within a second, as the further step that uses that state up takes a second or no time. Where r²SCAN+rVV10 has a by-product leave within that second, its calculated exit is the further step, and gives no range. By our own criterion the inhibitor stays where a lone molecule takes the layer's form within 100 s at 100 Pa, and then can't return to the gas within a second. A form that loses an H to a metal, or an acidic one to a bare metallic nitride's N or a metal's adsorbed O (whose hop to the metal is assumed), stays instead unless it's over 0.2 eV uphill in free energy, with that H adsorbed or gone as H₂ at 0.1 Pa, and always where we lack the H's energy. The layer is then taken to be complete, unless heat removes one of its molecules, or takes one over the top of a scission on a metal (other than a β hydrogen's), within a second, which may only thin it, and the precursor then has no rate. Nor has it where a form that wouldn't last crosses such a top, or loses one of two fragments other than H, sooner than it returns to the gas. Otherwise, where no form stays the surface is taken to be clean, though a few molecules may still break there, and where only another form does, whose layer wasn't calculated, the precursor has no rate. A layer is full by our own cut-off on what a further molecule gains, and a missing molecule's site is as it was before the inhibitor came. Further bonds, cross-links and reactions of a molecule's leftover ligands are left out, and only a few sorts of loss were searched. A form that has given off a by-product is assumed not to return, though on a hydroxylated oxide it might, by taking a neighbouring OH's proton.", "the_inhibitor's_fate": {"TiN(100)": {"note": "These leave out its decomposition, which has no calculated rate.", "r²SCAN+rVV10": ["stays unless it decomposes", "stays unless it decomposes", "stays unless it decomposes"], "rev-vdW-DF2": ["stays unless it decomposes", "stays unless it decomposes", "stays unless it decomposes"], "optB88-vdW": ["stays unless it decomposes", "stays unless it decomposes", "stays unless it decomposes"]}, "SiOCH": {"r²SCAN+rVV10": ["reacts too slowly to stay", "reacts too slowly to stay", "reacts too slowly to stay"], "rev-vdW-DF2": ["reacts too slowly to stay", "reacts too slowly to stay", "reacts too slowly to stay"], "optB88-vdW": ["reacts too slowly to stay", "reacts too slowly to stay", "reacts too slowly to stay"], "HSE06-D3(BJ)": ["reacts too slowly to stay", "reacts too slowly to stay", "reacts too slowly to stay"], "ωB97M-V": ["reacts too slowly to stay", "reacts too slowly to stay", "reacts too slowly to stay"]}}, "log10_of_the_precursor's_uptake_on_TiN(100)_over_that_on_SiOCH": {"without the inhibitor": {"r²SCAN+rVV10": ["11.3 to 20.4", "11.6 to 15.8", "8.9 to 12.5"], "rev-vdW-DF2": ["9.6 to 16.4", "9.2 to 12.3", "7.1 to 9.7"], "optB88-vdW": ["8.2 to 14.8", "8.8 to 11.1", "6.6 to 8.6"], "spread": [5.6, 4.7, 3.9]}}, "at_250_C": {"the inhibitor": "By r²SCAN+rVV10, on TiN(100) the inhibitor stays unless it decomposes, and on SiOCH it reacts too slowly to stay. On TiN(100) the layer's form lasts only if the H that it loses is carried off. On TiN(100) one more molecule would still lower the free energy, by about 0.2 eV, so a real layer may be denser, and may block better. On TiN(100) no rate is given for the layer's loss by heat or H₂.", "without the inhibitor": "By r²SCAN+rVV10, on TiN(100) the precursor is taken up by reacting (Ru(EtCp)₂ → C₁₄H₁₇Ru* + H*, by C–H scission, on the face's metal atoms), at about 10^-3 s⁻¹, or at about 10^1 s⁻¹ if the product of another path (Ru(EtCp)₂ → C₁₄H₁₇Ru* + H*, by C–H scission, with the H going to the face's N), which can fall back, is used up at once. On TiN(100) that holds only if the H that it loses doesn't return. On SiOCH the precursor is taken up by reacting (O–H* + Ru(EtCp)₂ → O–Ru(EtCp)* + EtCpH), at under 10^-10 s⁻¹. On SiOCH part of that reaction's way has no calculated top, so the rate may be too high. Its calculated uptake is at least tenfold faster on TiN(100) by all 3 methods."}}, "run_times": {"about": "Measured hours of all the calculations that this pair draws on, most of which other records share. A card is a GPU.", "programs": ["dft", "dft", "PET-MAD-S 1.6.0", "dft-python", "simple-dftd3 1.7"], "r²SCAN+rVV10": {"core_hours": 1347.76, "card_hours": 0.32}, "rev-vdW-DF2": {"core_hours": 131.15}, "optB88-vdW": {"core_hours": 136.89}, "HSE06-D3(BJ)": {"core_hours": 12.33, "card_hours": 0.03}, "ωB97M-V": {"core_hours": 34.05, "card_hours": 0.09}, "searches, and other runs": {"core_hours": 547.84, "card_hours": 0.16}}}